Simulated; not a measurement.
{"formula": "In2O3", "space_group": "Pbcn", "property": "point defect", "of": {"defect": "Cl on O's site", "site": ["O", "8d", 0.1508, 0.3903, 0.3955]}, "method": {"name": "r²SCAN supercell at one k-point, searched from several starting structures in PBEsol, relaxed in VASP, given its energies by single points in our DFT code, corrected for its size, and set against HSE06's band edges", "program": "VASP 6.6.1 for the supercells' structures, with our DFT code for their energies, our DFT code for the band edges and the permittivity, and pydefect 0.10.1 for the correction", "known_error": "Twenty donors' levels were 0.15 eV from measured ones on average, but the seven deeper than 0.1 eV were 0.4 off and the worst 1.4; formation energies were 0.5 eV off for Schottky and Frenkel pairs, nearly all in halides, and a like calculation of neutral oxygen vacancies was 0.8 eV off. All those tests but the oxygen vacancies' had VASP's energies for the supercells, and not our DFT code's. The cells weren't relaxed again in our DFT code, which would usually change the energies only slightly."}, "notes": ["Charges from +1 to −1 were calculated, in a supercell of 80 atoms whose images lie 11.0 Å apart. There, at one mean-value k-point, away from Γ, VASP relaxed eleven defect structures with PBEsol, and then, with r²SCAN, the best at each charge that the defect held. A relaxation stops, often at its first step in the second functional, once it is predicted to gain under 4 meV more in the first or 8 meV in the second, and that gain is counted. One that runs out of steps may have up to 50 meV left. The size correction (after Kumagai and Oba) uses a static permittivity of 12.1 to 15.0 by axis. Of two sites it is on the one that is lowest at a charge of +1, by 0.18 eV in PBEsol. Its other charges were started only there, and on another site its levels may differ.", "The remaining notes are on the crystal's structure and ground state.", "The gap of an oxide of Zn, Cd, In or tetravalent Sn in r²SCAN is often half the real one."], "caution": "Some of these results are doubtful; see the notes after them.", "values": {"host_band_gap_eV": 2.48, "stable_charges": [1, 0], "further_charges_may_be_stable": true, "transition_levels": [{"charges": "+1/0", "above_valence_band_eV": 2.46, "below_conduction_band_eV": 0.01, "kind": "shallow donor"}], "formation_energy_with_fermi_level_at_valence_band_top_eV": {"+1": -1.12, "0": 1.34}, "formation_energy_with_fermi_level_in_mid_gap_eV": 0.12, "growth_for_these_energies": {"favours_the_defect": "most", "chemical_potentials_from_elements_at_0_K_eV": {"Cl": -1.89, "O": -2.87}, "in_equilibrium_with": ["solid InO from Alexandria", "solid InOCl from the Materials Project"]}}, "structure": {"cell": {"a": 7.974, "b": 5.516, "c": 5.611}, "sites": [["In", "8d", 0.1146, 0.2475, 0.0288], ["O", "4c", 0, 0.9573, 0.25], ["O", "8d", 0.1508, 0.3903, 0.3955]], "relaxed_in": "r²SCAN", "starting_structure": "a calculated one from the Materials Project"}, "ground_state": {"method": "r²SCAN", "program": "our DFT code", "energy_above_hull_meV_per_atom": 39, "magnetic_order": "none"}, "notes_on_the_results": {"notes": ["Aligned by the mean electrostatic potential, HSE06's valence-band top lies 0.74 eV below r²SCAN's, and its conduction-band bottom 0.15 eV above r²SCAN's, whose gap is 1.59 eV with the supercell's settings. Unless it is said below, a deep level stays put while those edges move, so its depth changes by that edge's shift.", "The formation energies and levels are from single points in our DFT code with r²SCAN, at the same k-point, on the structures that VASP relaxed: the perfect cell's and the defect's at a charge of +1. The elements' energies are our DFT code's too, as the chemical potentials are. The structures, the spins, the orbitals that decide which states count and the band masses are VASP's. So are r²SCAN's own gap and band edges above.", "The level (+1/0) is shallow: no deeper state of its electron was found by a search that began in PBEsol, and a hydrogen-like model with a calculated band mass of 0.18 free-electron masses binds it by roughly 0.014 eV.", "At a charge of +1, it has 4 In at 2.43 to 2.60 Å and 2 O at 2.88 Å, where O had 4 In at 2.15 to 2.30 Å and 2 O at 2.80 to 2.93 Å.", "At a charge of −1 the extra electrons spread widely from each of the search's usual starting structures that settled in PBEsol, whose conduction band lies too low. So four distorted starting structures were relaxed again at a k-point where that band lies 1.04 eV higher. None gave a settled structure with those electrons localised in the gap. A DX centre isn't ruled out.", "Cl₂ and O₂ are taken as no richer than at 1000 K and 1 bar, and all else is at 0 K. With the Fermi level less than 1.12 eV above the valence-band top its energy is below zero, so it would form until it had pushed the Fermi level back. The supercell's shape and volume were held, and the strain around this Cl reaches its images, so the formation energies may be too high or too low.", "Only the nearest neighbours are listed, so longer bonds may be left out. HSE06 often makes so wide a gap too narrow, by a few tenths of an eV or, in the widest, by over 2 eV, so levels may lie further from one edge or both than is given, and one just inside the true gap may be missed. The edges' error also passes into the formation energies of charged states, and of those with a shallow or localised carrier.", "The remaining notes are on the crystal's structure and ground state.", "The crystal lies 39 meV per atom above another structure of this formula, a measured one (COD 2310009) in space group Ia-3."]}, "run_times": {"this_property": ["Our DFT code, r²SCAN single point, 3 runs: from 10 s (20 atoms, 36 k-points) to 37 s (80 atoms, 1 k-point, charged cell) on 4 vCPUs, summing to 79 s.", "Our DFT code, HSE06 single point with band energies (20 atoms, 32 k-points, bands at 2 k-points): 2.6 min on 16 vCPUs (Intel Xeon).", "Our DFT code, r²SCAN single point with band energies (20 atoms, 90 k-points, bands at 4 k-points): 10 s on 4 vCPUs (AMD EPYC).", "Our DFT code, r²SCAN DFPT Γ-point phonons, permittivity and Born charges with their ground state (20 atoms, 72 k-points, further k-points of its own for the field's response): 2.3 min on 16 vCPUs (AMD EPYC).", "pydefect, finite-size charge corrections, 10 runs: 2 to 3 s each on 4 vCPUs (AMD EPYC), summing to 24 s.", "Its runs, timed or not, include those on the perfect crystal, and any on an element, but not those behind its hull of competing phases."]}}